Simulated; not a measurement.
{"formula": "Na3LiWO5", "space_group": "P-1", "property": "phonon spectrum", "method": {"name": "harmonic phonons by finite displacements in r²SCAN", "program": "The DFT code for the forces and phonopy 4.13 for the interpolation, with our own scripts for the force constants and sums", "known_error": "In our tests of r²SCAN on insulators without moments, the highest optical frequency at Γ, without any longitudinal shift, was typically 1.3% from the measured one (91 crystals) and the entropy at 298 K 1.2% (62), with nine in ten within about 6 and 4%, but one soft polar mode was 30% too low."}, "notes": ["The force constants are from frozen waves at 8 distinct wavevectors, on a superlattice that is at least 11 Å across.", "The LO–TO splitting is from Born charges and ε∞ found by perturbation theory with r²SCAN.", "The optical frequencies at Γ are without the shift of the longitudinal modes.", "The sums over the modes are given whether or not the crystal survives to each temperature, and leave out anharmonicity and thermal expansion.", "An instability between the calculated wavevectors could be missed, as could a weak one to a uniform strain.", "The Debye temperature is that of a Debye spectrum with the same mean frequency, and can lie far from the usual one, which rests on the sound waves.", "The dispersion's lines are in the reciprocal axes of the conventional cell, and run from Γ up to the wave that doubles the primitive cell. A point with * is interpolated, which is least sure for the lowest branches, and can make a real mode imaginary. At ζ = 0 the longitudinal modes have their shift for that direction.", "Wavevectors q are in the reciprocal axes of the conventional cell.", "The values leave out spin–orbit coupling.", "The remaining notes are on the crystal's structure and ground state.", "In a wide-gap oxide of Ti, V, Nb, Ta, Mo or W, the gap in r²SCAN is typically 0 to 15% below the measured edge of absorption, by our tests."], "values": {"has_imaginary_modes": false, "highest_frequency_cm-1": 839, "optical_frequencies_at_gamma_cm-1": [76, 111, 122, 134, 155, 156, 163, 180, 192, 193, 199, 205, 216, 217, 226, 229, 237, 241, 246, 246, 256, 263, 269, 276, 280, 285, 290, 293, 301, 310, 321, 328, 337, 352, 355, 358, 366, 396, 396, 417, 427, 432, 456, 460, 476, 486, 486, 519, 560, 596, 599, 652, 652, 706, 728, 808, 825], "highest_longitudinal_frequency_at_gamma_cm-1": 838, "frequencies_at_zone_boundary_cm-1": {"q = (0, 0, 1/2)": [48, 61, 63, 81, 89, 126, 128, 139, 156, 164, 172, 182, 198, 200, 209, 218, 221, 226, 230, 236, 249, 253, 256, 258, 259, 276, 282, 287, 288, 291, 299, 304, 313, 321, 325, 339, 349, 355, 364, 365, 386, 418, 424, 427, 451, 463, 471, 478, 488, 488, 558, 559, 600, 606, 642, 690, 730, 738, 822, 838], "q = (0, 1/2, 1/2)": [63, 70, 82, 104, 116, 130, 139, 146, 154, 172, 188, 189, 198, 208, 219, 219, 228, 231, 235, 241, 242, 244, 248, 249, 265, 272, 285, 291, 293, 297, 298, 304, 318, 321, 331, 351, 361, 362, 374, 377, 387, 405, 426, 430, 446, 447, 453, 476, 480, 490, 544, 554, 611, 639, 661, 699, 713, 745, 810, 832], "q = (1/2, 0, 1/2)": [66, 71, 81, 110, 117, 125, 130, 143, 155, 161, 173, 176, 189, 198, 202, 209, 213, 229, 233, 239, 244, 251, 257, 260, 261, 267, 268, 273, 283, 290, 298, 302, 312, 321, 324, 332, 337, 355, 371, 378, 394, 402, 417, 417, 457, 465, 469, 478, 490, 493, 532, 548, 612, 618, 653, 691, 739, 762, 813, 828], "q = (1/2, 1/2, 1/2)": [67, 69, 89, 125, 126, 132, 136, 156, 164, 165, 183, 187, 193, 201, 212, 213, 214, 223, 231, 237, 246, 249, 255, 256, 266, 269, 273, 279, 281, 296, 300, 308, 315, 319, 341, 346, 356, 363, 380, 381, 401, 407, 430, 434, 441, 449, 450, 473, 474, 494, 547, 551, 589, 612, 673, 693, 722, 757, 810, 825], "q = (0, 1/2, 0)": [70, 72, 75, 112, 113, 132, 137, 151, 154, 175, 193, 196, 199, 208, 210, 219, 219, 220, 234, 241, 243, 249, 258, 258, 262, 266, 284, 286, 288, 294, 297, 301, 316, 317, 339, 342, 366, 367, 369, 385, 400, 410, 426, 430, 444, 453, 459, 473, 474, 479, 528, 547, 625, 650, 665, 706, 721, 730, 812, 828], "q = (1/2, 1/2, 0)": [77, 89, 102, 104, 114, 123, 139, 148, 158, 178, 184, 186, 196, 199, 209, 215, 218, 219, 232, 234, 245, 246, 259, 261, 272, 273, 275, 291, 294, 295, 302, 305, 318, 326, 338, 344, 356, 364, 376, 391, 392, 416, 422, 437, 440, 442, 452, 474, 476, 477, 542, 565, 589, 619, 655, 709, 721, 749, 807, 823], "q = (1/2, 0, 0)": [77, 82, 83, 108, 119, 122, 126, 143, 154, 162, 166, 180, 194, 201, 204, 207, 216, 223, 229, 232, 238, 245, 250, 266, 268, 272, 276, 280, 286, 288, 298, 309, 315, 320, 324, 334, 338, 353, 370, 372, 392, 415, 421, 429, 442, 460, 460, 483, 489, 494, 528, 547, 611, 616, 641, 693, 753, 761, 808, 822]}, "dispersion_cm-1": {"(ζ, 0, 0)": {"ζ = 0": [0, 0, 0, 76, 111, 122, 134, 156, 156, 163, 180, 192, 193, 199, 206, 216, 219, 226, 229, 237, 241, 246, 246, 256, 263, 273, 275, 280, 290, 293, 297, 305, 310, 321, 337, 342, 355, 358, 359, 366, 396, 414, 424, 432, 434, 460, 471, 476, 486, 494, 523, 560, 596, 617, 652, 684, 728, 780, 808, 825], "ζ = 1/4*": [49, 52, 77, 93, 107, 122, 131, 151, 154, 166, 169, 187, 192, 199, 202, 213, 220, 224, 225, 237, 241, 247, 248, 259, 265, 268, 274, 282, 285, 296, 304, 306, 308, 319, 328, 342, 345, 357, 366, 368, 394, 414, 424, 428, 435, 461, 466, 480, 487, 494, 523, 554, 603, 618, 646, 690, 734, 776, 808, 824], "ζ = 1/2": [77, 82, 83, 108, 119, 122, 126, 143, 154, 162, 166, 180, 194, 201, 204, 207, 216, 223, 229, 232, 238, 245, 250, 266, 268, 272, 276, 280, 286, 288, 298, 309, 315, 320, 324, 334, 338, 353, 370, 372, 392, 415, 421, 429, 442, 460, 460, 483, 489, 494, 528, 547, 611, 616, 641, 693, 753, 761, 808, 822]}, "(0, ζ, 0)": {"ζ = 0": [0, 0, 0, 76, 111, 122, 134, 155, 156, 164, 180, 192, 195, 199, 205, 216, 220, 227, 229, 237, 241, 246, 247, 256, 267, 275, 275, 280, 285, 293, 299, 310, 321, 326, 337, 340, 352, 355, 366, 395, 396, 414, 421, 432, 440, 459, 460, 476, 486, 486, 538, 560, 596, 651, 652, 705, 728, 733, 817, 825], "ζ = 1/4*": [41, 49, 75, 81, 115, 124, 143, 150, 154, 173, 187, 192, 196, 201, 205, 211, 220, 228, 230, 240, 244, 247, 253, 259, 264, 273, 279, 284, 290, 292, 296, 307, 315, 325, 336, 347, 350, 361, 371, 390, 398, 410, 421, 437, 440, 453, 464, 472, 479, 484, 532, 557, 608, 651, 656, 708, 724, 732, 815, 827], "ζ = 1/2": [70, 72, 75, 112, 113, 132, 137, 151, 154, 175, 193, 196, 199, 208, 210, 219, 219, 220, 234, 241, 243, 249, 258, 258, 262, 266, 284, 286, 288, 294, 297, 301, 316, 317, 339, 342, 366, 367, 369, 385, 400, 410, 426, 430, 444, 453, 459, 473, 474, 479, 528, 547, 625, 650, 665, 706, 721, 730, 812, 828]}, "(0, 0, ζ)": {"ζ = 0": [0, 0, 0, 76, 111, 125, 134, 156, 158, 170, 180, 192, 198, 199, 206, 216, 224, 229, 233, 240, 241, 246, 249, 256, 265, 275, 280, 282, 289, 291, 293, 302, 310, 321, 328, 337, 354, 355, 359, 366, 396, 413, 425, 432, 450, 460, 473, 476, 486, 487, 559, 560, 596, 612, 652, 674, 728, 740, 825, 835], "ζ = 1/4*": [28, 37, 57, 72, 101, 125, 132, 146, 156, 170, 180, 183, 196, 201, 208, 216, 222, 228, 229, 238, 246, 248, 256, 259, 262, 275, 281, 284, 288, 290, 297, 305, 311, 320, 325, 339, 350, 357, 360, 366, 391, 415, 426, 429, 450, 462, 470, 477, 485, 491, 559, 560, 597, 610, 646, 683, 729, 739, 823, 836], "ζ = 1/2": [48, 61, 63, 81, 89, 126, 128, 139, 156, 164, 172, 182, 198, 200, 209, 218, 221, 226, 230, 236, 249, 253, 256, 258, 259, 276, 282, 287, 288, 291, 299, 304, 313, 321, 325, 339, 349, 355, 364, 365, 386, 418, 424, 427, 451, 463, 471, 478, 488, 488, 558, 559, 600, 606, 642, 690, 730, 738, 822, 838]}}, "density_of_states": {"bin_width_cm-1": 50, "percent_of_modes": [1, 5, 7, 9, 14, 14, 10, 8, 7, 8, 2, 2, 4, 2, 3, 1, 3]}, "mean_frequency_cm-1": 343, "mean_frequency_by_element_cm-1": {"Na": 224, "Li": 354, "W": 185, "O": 443}, "debye_temperature_of_the_mean_frequency_K": 657, "widest_gap_cm-1": 21, "branch_groups": [{"branches": 50, "range_cm-1": [0, 510], "kinetic_energy_percent": {"O": 42, "Na": 36, "Li": 12, "W": 11}}, {"branches": 2, "range_cm-1": [519, 580], "kinetic_energy_percent": {"O": 93}}, {"branches": 6, "range_cm-1": [587, 785], "kinetic_energy_percent": {"O": 91}}, {"branches": 2, "range_cm-1": [806, 839], "kinetic_energy_percent": {"O": 97}}], "zero_point_energy_meV_per_atom": 63.7, "vibrational_free_energy_meV_per_atom": {"50 K": 64, "100 K": 62, "200 K": 53, "298 K": 37, "600 K": -50, "1000 K": -221}, "vibrational_entropy_J_per_K_mol_atoms": {"50 K": 1.1, "100 K": 4.4, "200 K": 12.5, "298 K": 19.6, "600 K": 34.8, "1000 K": 47.0}, "isochoric_heat_capacity_J_per_K_mol_atoms": {"50 K": 2.4, "100 K": 7.8, "200 K": 15.7, "298 K": 19.5, "600 K": 23.3, "1000 K": 24.3}, "isochoric_specific_heat_at_298_K_J_per_g_K": 0.575, "mean_on_site_force_constant_N_per_m": {"Na": 75, "Li": 55, "W": 693, "O": 219}, "rms_displacement_along_one_axis_at_298_K_Å": {"Na": 0.102, "Li": 0.117, "W": 0.069, "O": 0.084}, "rms_displacement_along_one_axis_at_0_K_Å": {"Na": 0.061, "Li": 0.087, "W": 0.029, "O": 0.056}, "rms_displacement_by_axis_at_298_K_Å": {"Na": {"a": 0.096, "b": 0.096, "c": 0.115}, "Li": {"a": 0.123, "b": 0.117, "c": 0.114}, "W": {"a": 0.073, "b": 0.064, "c": 0.077}, "O": {"a": 0.083, "b": 0.081, "c": 0.09}}}, "structure": {"cell": {"a": 5.612, "b": 5.996, "c": 7.48, "alpha": 76.5, "beta": 71.82, "gamma": 73.55}, "sites": [["Na", "2i", 0.019, 0.2466, 0.4896], ["Na", "2i", 0.174, 0.0541, 0.1143], ["Na", "2i", 0.2009, 0.5477, 0.0995], ["Li", "2i", 0.3901, 0.8574, 0.6556], ["W", "2i", 0.4007, 0.3392, 0.7077], ["O", "2i", 0.1472, 0.1676, 0.772], ["O", "2i", 0.1518, 0.6201, 0.7749], ["O", "2i", 0.3455, 0.9202, 0.3931], ["O", "2i", 0.3492, 0.4496, 0.4236], ["O", "2i", 0.4879, 0.2686, 0.9325]], "relaxed_in": "r²SCAN", "starting_structure": "a calculated one from the Materials Project"}, "ground_state": {"method": "r²SCAN", "program": "dft", "energy_above_hull_meV_per_atom": 0, "magnetic_order": "none"}, "notes_on_the_results": {"notes": ["The zone's boundary is listed only where a wave doubles the cell. The softest mode there has 59% of its kinetic energy on W, 24% on O and 14% on Na."]}, "run_times": {"this_property": ["r²SCAN single point, 61 runs (20 atoms, 4×4×4 k-mesh): 20 to 28 s each on 4 vCPUs (AMD EPYC), summing to 25 min.", "r²SCAN single point, 210 runs (40 atoms, 32 k-points): 10 to 22 s each on 16 vCPUs (AMD EPYC), summing to 59 min.", "r²SCAN DFPT permittivity and Born charges with their ground state (20 atoms, 48 k-points, further k-points of its own for the field's response): 51 s on 4 vCPUs (Intel Xeon 6975P-C).", "phonopy, phonon spectrum and thermal properties from given force constants (20 atoms): 9 s on 4 vCPUs (AMD EPYC).", "phonopy, phonon density of states from given force constants (20 atoms): 4 s on 4 vCPUs (AMD EPYC).", "phonopy, phonon dispersion from given force constants (20 atoms): 2 s on 4 vCPUs (AMD EPYC).", "Together these used 17 vCPU-hours."]}}